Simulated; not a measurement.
{"formula": "SrCeO2Br", "space_group": "Cmc2_1", "property": "effective masses", "method": {"name": "r²SCAN+U without spin–orbit coupling or phonons, as the bare bands' conductivity masses, averaged over each edge's carriers at 300 K", "program": "The DFT code and BoltzTraP2 26.3.1"}, "notes": ["A carrier's mass is the harmonic mean over directions.", "The distance to the next band is the least at one k-point, among the states within 0.1 eV of the edge.", "A density-of-states mass is that of one band with both spins which would hold as many carriers.", "The moments are held in their order, which a real crystal may have lost at 300 K. Another order, even of nearly the same energy, can halve or double a heavy mass.", "Values are capped at 50 mₑ. A heavier mass is only rough, and the interpolation's noise can make it far too light.", "These masses can depend strongly on the U, and with the same U two codes differed by a quarter in one of our tests. Real carriers in such a crystal may hop as small polarons, which are left out.", "Coordinates of k are in the reciprocal axes of the conventional cell.", "The remaining notes are on the crystal's structure and ground state.", "An order of f orbitals can distort a crystal far more here than it really does.", "In our tests on UO₂, CeO₂ and CeF₃, the gap in r²SCAN+U was about 1 to 3 eV too narrow (against the measured gaps in Chen and Kaltsoyannis, J. Phys. Chem. C 126, 11426, 2022; Lukens et al., Chemical Science, 2023; and Itoh et al., Journal of Luminescence, 2009).", "r²SCAN+U can choose the wrong magnetic order, or give one to a crystal that really has none."], "caution": "Some of these results are doubtful; see the notes after them.", "values": {"electron_mass_mₑ": 0.52, "electron_masses_by_direction_mₑ": {"along c": 0.38, "along a": 0.39, "along b": 1.7}, "electron_density_of_states_mass_mₑ": 0.38, "effective_density_of_conduction_states_at_300_K_per_cm3": 6e+18, "conduction_bottom_at": "Γ", "distance_to_the_next_conduction_band_of_its_spin_eV": 0.67, "distance_to_the_conduction_bottom_of_the_other_spin_eV": 0.09, "hole_mass_mₑ": "over 50", "hole_masses_by_direction_mₑ": {"along b": "over 50", "along a": "over 50", "along c": "over 50"}, "hole_density_of_states_mass_mₑ": 26, "effective_density_of_valence_states_at_300_K_per_cm3": 3.4e+21, "valence_top_at": "zone-boundary point k = (0, 1, 0)", "distance_to_the_next_valence_band_of_its_spin_eV": 0.0, "distance_to_the_valence_top_of_the_other_spin_eV": 2.82}, "structure": {"cell": {"a": 5.875, "b": 13.129, "c": 5.84}, "sites": [["Sr", "4a", 0, 0.089, 0], ["Ce", "4a", 0, 0.42, 0.0052], ["O", "8b", 0.2369, 0.4999, 0.2491], ["Br", "4a", 0, 0.2489, 0.477]], "relaxed_in": "r²SCAN+U (U = 1 eV on Ce)", "starting_structure": "a calculated one, made by putting other elements into a structure from the Materials Project or the Crystallography Open Database and relaxing it with the learned potential PET-OMat"}, "ground_state": {"method": "r²SCAN+U", "program": "dft", "energy_above_hull_meV_per_atom": 36, "magnetic_order": "ferromagnetic", "kind_of_order_is_decided_in_this_method": false}, "notes_on_the_results": {"notes": ["Holes, whose edge lies at the zone-boundary point k = (0, 1, 0): 88 mₑ along b, 170 along a and 360 along c, with a harmonic mean of 150. Their density-of-states mass, that of one band with both spins which would hold as many carriers as all their valleys do, is 26.4 mₑ. At the edge's own wavevector, the next band of its spin lies 0.01 eV lower. Among the states within 0.1 eV of the edge, that vertical distance falls to zero. The other spin's edge lies about 2.82 eV lower.", "The gap of these bands, 0.79 eV, is well under HSE06's, 2.03, so their edges may be other states than the real ones, or have other shapes.", "The conduction band may be cerium's 4f, which r²SCAN misplaces.", "The remaining notes are on the crystal's structure and ground state.", "The crystal's relaxation began in space group Cmcm with 10 atoms in the primitive cell, and didn't keep that symmetry.", "The magnetic order is undecided, since the lowest states are too close to rank with confidence.", "The gap depends on the order: in r²SCAN+U and on the same k-points, another state, with opposed spins and no net moment, has a gap that is 0.06 eV wider."], "on_the_method": {"known_error": "We have no test on magnets or on bands as narrow as its holes', whose masses depend strongly on the functional and the U, and whose real carriers often hop as small polarons."}}, "run_times": {"this_property": ["r²SCAN+U single point with band energies, 7 runs (10 atoms, 270 k-points, spin-polarised): from 33 s (bands at 58 k-points) to 2.0 min (bands at 320 k-points) on 16 vCPUs, summing to 9.0 min.", "BoltzTraP2, band interpolation and Boltzmann transport (10 atoms, 4 bands, 360 irreducible k-points): 11 s on 4 vCPUs (Intel Xeon).", "Together these used 2.4 vCPU-hours."]}}